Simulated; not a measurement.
{"material": "amorphous Y₂O₃ on monolayer MoSe₂", "family": "amorphous insulators on monolayer channels", "design": {"channel": "MoSe2", "host": "Y", "guest": null, "share": 0.4, "nitrogen": 0}, "what": "one periodic stack of partly crystallised Y₂O₃ and monolayer MoSe₂, with two interfaces", "formula": "Mo12Y46H8O73Se24", "method": "A stack is periodic, with one perfect trigonal prismatic sheet of 12 formula units between the two faces of a film of the insulator. The film was melted and quenched alone by the learned potential PET-MAD, with every mass set to 25 u, and four hydrogens on each face, which extra anions balance (two H₂O in an oxide). Restraints kept it within 21 Å, the anions apart, and each hydrogen on an anion near its face. That potential, with D3's dispersion, laid the sheet on the film and set the stack's height. Then r²SCAN+rVV10 relaxed its atoms for up to about eight steps at Γ, and r²SCAN at one other k-point lined up the sheet and the film's middle by the potentials at their atoms. The insulator's edges are medians over 6 cells of the glass alone, which PET-MAD quenched and r²SCAN relaxed. They are from PBE0 with 1/ε∞ of exact exchange, in one snapshot of PET-MAD's zero-point and 300 K vibrations. The sheet is cut from the 2H crystal, as r²SCAN+rVV10 relaxes that. Its edges are the free sheet's in HSE06, each moved as spin–orbit coupling moves r²SCAN's. The code is our DFT code, but for the crystal, the spin–orbit shifts and the glass's ε∞, which are VASP's.", "check_against_measurements": {"summary": "This method failed its check, against 20 barriers for holes by photoemission on MoS₂ and WS₂ of one or more layers. A change of insulator was 1.31 eV off (root mean square), where 0.5 was allowed and predicting no change gives 1.28. The values were 1.0 eV off, and the worst, one each of TiO₂ and ZnO, 2.5 eV. Three changes of channel on silica were 0.95 eV off, against 0.57. Six conduction edges by internal photoemission were from 0.4 eV too low to 1.4 eV too high. These figures are from before hydrogen was tethered to the anions in the melt. The channel's gap, which the barrier for electrons subtracts, is unchecked, as are the density, the permittivity and the bonds.", "properties": {}}, "caveats": ["The barriers rest on the dipoles of the film's faces, which the potential and the assumed amount of hydrogen set, and the standard errors leave that out. The potential feels no long-range field, and nothing keeps a film unpolarised. So a stack's barriers are for the film's middle, between faces whose own can differ by 2 eV. An insulator that is grown on a sheet may meet it quite differently, and its screening of the sheet's gap isn't included.", "A stack has a gap if r²SCAN gives it over 0.3 eV at its one k-point. The others are averaged in, and the mean is unsound if they are the majority.", "By our own rule, a cell is partly crystallised if its cations' strongest Bragg peak is over half a perfect crystal's. Glassy ones have 0.15 to 0.4 of it, and some lie between.", "The hybrid's gaps of these glasses can miss those of real films by about 2 eV either way. Silica's is 9.9 eV against a measured 8.9 (Afanas'ev and Stesmans, 2000).", "The quick quench leaves defects in some films, such as molecules of water, or silicon with under four anions."], "this_stack": {"electron_barrier_ev": 3.08, "hole_barrier_ev": 0.586, "r2scan_gap_at_one_k_point_ev": 1.06}, "mean_of_all_stacks": {"electron_barrier_ev": 2.875, "hole_barrier_ev": 0.791, "percent_with_a_gap": 100.0}, "partly_crystallised": true, "strongest_bragg_peak_of_the_cations": 0.645, "closest_pair_across_without_hydrogen": {"atoms": "Se–O", "angstrom": 2.94}, "hydrogens_on_no_anion": 0, "oxygens_with_two_or_more_hydrogens": 0, "quench_ps": 14.7, "structure_from_learned_potential": {"lattice_angstrom": [[11.46, 0.0, 0.0], [-5.73, 9.924, 0.0], [0.0, 0.0, 26.235]], "sites_fractional": [["Mo", 0.1595, 0.6605, 0.0672], ["Se", 0.8259, 0.3279, 0.0041], ["Se", 0.825, 0.3283, 0.1294], ["Mo", 0.3268, 0.9949, 0.0667], ["Se", 0.9937, 0.6604, 0.0037], ["Se", 0.9937, 0.6617, 0.13], ["Mo", 0.1606, 0.1617, 0.0647], ["Se", 0.826, 0.8274, 0.0037], ["Se", 0.8273, 0.8275, 0.1299], ["Mo", 0.3264, 0.4937, 0.0663], ["Se", 0.9911, 0.1616, 0.0032], ["Se", 0.9955, 0.1628, 0.128], ["Mo", 0.4936, 0.8279, 0.0677], ["Se", 0.159, 0.494, 0.0036], ["Se", 0.1609, 0.4942, 0.1303], ["Mo", 0.4942, 0.3275, 0.0658], ["Se", 0.1602, 0.993, 0.0027], ["Se", 0.1578, 0.9959, 0.128], ["Mo", 0.6599, 0.6609, 0.0672], ["Se", 0.3281, 0.3293, 0.0022], ["Se", 0.3269, 0.3259, 0.1271], ["Mo", 0.8259, 0.994, 0.0669], ["Se", 0.4938, 0.6618, 0.0042], ["Se", 0.4919, 0.6595, 0.1302], ["Mo", 0.6596, 0.1601, 0.0672], ["Se", 0.3269, 0.8271, 0.0044], ["Se", 0.3256, 0.828, 0.1303], ["Mo", 0.8268, 0.4955, 0.0671], ["Se", 0.4938, 0.1599, 0.0033], ["Se", 0.4936, 0.1619, 0.1295], ["Mo", 0.9929, 0.8269, 0.0665], ["Se", 0.6613, 0.4961, 0.0035], ["Se", 0.6585, 0.4938, 0.1299], ["Mo", 0.9929, 0.329, 0.0669], ["Se", 0.6591, 0.9933, 0.0041], ["Se", 0.6606, 0.9943, 0.1309], ["Y", 0.9211, 0.3166, 0.5055], ["O", 0.4567, 0.7187, 0.5294], ["O", 0.0496, 0.8829, 0.784], ["Y", 0.9286, 0.9775, 0.7357], ["Y", 0.6146, 0.3405, 0.7375], ["O", 0.301, 0.35, 0.234], ["Y", 0.9159, 0.6481, 0.7524], ["Y", 0.2557, 0.3259, 0.5226], ["O", 0.6433, 0.6804, 0.2491], ["O", 0.9534, 0.3104, 0.3703], ["Y", 0.9539, 0.0234, 0.4959], ["O", 0.6989, 0.5374, 0.7768], ["Y", 0.7346, 0.8635, 0.3933], ["O", 0.3815, 0.2194, 0.3056], ["O", 0.3882, 0.5758, 0.3023], ["O", 0.721, 0.5516, 0.5976], ["Y", 0.6238, 0.6796, 0.5124], ["O", 0.1956, 0.79, 0.5356], ["O", 0.4582, 0.41, 0.7129], ["O", 0.6365, 0.3637, 0.2544], ["O", 0.9378, 0.6748, 0.2583], ["O", 0.0063, 0.5417, 0.4687], ["O", 0.0112, 0.5604, 0.5936], ["O", 0.6128, 0.34, 0.4317], ["Y", 0.0617, 0.8998, 0.3913], ["O", 0.7108, 0.8769, 0.7598], ["O", 0.3813, 0.8845, 0.7496], ["O", 0.441, 0.1607, 0.538], ["O", 0.7078, 0.8323, 0.5775], ["O", 0.4022, 0.8894, 0.2914], ["O", 0.2964, 0.0147, 0.2335], ["O", 0.7099, 0.2063, 0.7544], ["O", 0.1119, 0.2472, 0.3106], ["O", 0.0881, 0.5318, 0.7848], ["Y", 0.2557, 0.665, 0.726], ["Y", 0.5272, 0.7958, 0.2906], ["Y", 0.5138, 0.1393, 0.2797], ["O", 0.5664, 0.652, 0.6568], ["O", 0.1151, 0.749, 0.7052], ["Y", 0.23, 0.3003, 0.7268], ["O", 0.2452, 0.5749, 0.4173], ["O", 0.163, 0.441, 0.7019], ["O", 0.9653, 0.0296, 0.4049], ["O", 0.913, 0.2948, 0.6453], ["Y", 0.4949, 0.442, 0.6295], ["O", 0.5176, 0.8048, 0.3717], ["O", 0.1603, 0.7752, 0.3671], ["Y", 0.8049, 0.7612, 0.6291], ["Y", 0.4168, 0.5617, 0.3875], ["O", 0.9982, 0.1885, 0.751], ["Y", 0.8541, 0.4546, 0.274], ["Y", 0.9628, 0.6731, 0.5207], ["O", 0.0063, 0.8308, 0.5942], ["O", 0.1597, 0.0903, 0.7056], ["O", 0.1004, 0.567, 0.2949], ["O", 0.8629, 0.1207, 0.5432], ["Y", 0.1527, 0.7671, 0.6206], ["Y", 0.6019, 0.9857, 0.7475], ["O", 0.0868, 0.936, 0.3053], ["Y", 0.2629, 0.988, 0.4989], ["O", 0.5378, 0.4663, 0.3534], ["Y", 0.0965, 0.2497, 0.3981], ["Y", 0.8864, 0.1515, 0.2963], ["Y", 0.4204, 0.2477, 0.3888], ["O", 0.7575, 0.5865, 0.4877], ["O", 0.27, 0.0425, 0.4173], ["Y", 0.6144, 0.3684, 0.5151], ["Y", 0.1311, 0.0653, 0.6208], ["O", 0.3032, 0.6099, 0.8993], ["Y", 0.0574, 0.547, 0.3833], ["O", 0.2558, 0.3304, 0.8136], ["O", 0.3108, 0.3464, 0.4241], ["O", 0.7493, 0.9308, 0.3095], ["Y", 0.1945, 0.137, 0.2624], ["Y", 0.1899, 0.4394, 0.2671], ["Y", 0.7308, 0.2575, 0.3856], ["O", 0.1579, 0.1021, 0.536], ["Y", 0.2494, 0.966, 0.7299], ["Y", 0.4999, 0.4411, 0.2726], ["O", 0.8414, 0.4651, 0.7085], ["O", 0.1703, 0.4577, 0.5381], ["O", 0.9214, 0.9986, 0.6499], ["O", 0.9656, 0.3283, 0.2377], ["O", 0.5821, 0.2988, 0.6504], ["O", 0.7549, 0.32, 0.5511], ["O", 0.9613, 0.0306, 0.2391], ["O", 0.4146, 0.1603, 0.7712], ["Y", 0.3848, 0.9042, 0.3835], ["Y", 0.1591, 0.7882, 0.282], ["O", 0.7365, 0.8937, 0.4744], ["Y", 0.2588, 0.6587, 0.4966], ["O", 0.8379, 0.477, 0.3574], ["O", 0.8401, 0.7589, 0.3625], ["Y", 0.7207, 0.556, 0.4026], ["Y", 0.87, 0.8151, 0.2804], ["Y", 0.7952, 0.0763, 0.6189], ["O", 0.2489, 0.3124, 0.6165], ["O", 0.0583, 0.2401, 0.477], ["O", 0.3975, 0.6252, 0.7724], ["Y", 0.4917, 0.1065, 0.6099], ["O", 0.5158, 0.1182, 0.363], ["O", 0.6072, 0.9686, 0.6677], ["Y", 0.6169, 0.9857, 0.4981], ["O", 0.5752, 0.9953, 0.5755], ["O", 0.2877, 0.6771, 0.6389], ["O", 0.8362, 0.752, 0.7103], ["O", 0.732, 0.2055, 0.2991], ["O", 0.6034, 0.6555, 0.4281], ["Y", 0.5986, 0.6464, 0.7423], ["Y", 0.9373, 0.3357, 0.7343], ["O", 0.4783, 0.453, 0.5384], ["O", 0.0266, 0.8588, 0.4743], ["Y", 0.5079, 0.7871, 0.6124], ["Y", 0.8107, 0.4257, 0.6251], ["O", 0.751, 0.1718, 0.4549], ["Y", 0.2461, 0.5162, 0.8285], ["Y", 0.1326, 0.4488, 0.6205], ["O", 0.4063, 0.9031, 0.4647], ["O", 0.2862, 0.9922, 0.6408], ["H", 0.3075, 0.0026, 0.1979], ["H", 0.9366, 0.0313, 0.204], ["H", 0.939, 0.3027, 0.2027], ["H", 0.6454, 0.6816, 0.2123], ["H", 0.3523, 0.6961, 0.9152], ["H", 0.4425, 0.1254, 0.7991], ["H", 0.3253, 0.3133, 0.8254], ["H", 0.065, 0.9082, 0.8192]]}, "structure_after_r2scan": {"lattice_angstrom": [[11.46, 0.0, 0.0], [-5.73, 9.924, 0.0], [0.0, 0.0, 26.235]], "sites_fractional": [["Mo", 0.1429, 0.6528, 0.0603], ["Se", 0.8097, 0.3209, 0.9973], ["Se", 0.8087, 0.3208, 0.124], ["Mo", 0.3097, 0.9869, 0.0605], ["Se", 0.9762, 0.653, 0.9969], ["Se", 0.9768, 0.6537, 0.1239], ["Mo", 0.1439, 0.1542, 0.0593], ["Se", 0.8092, 0.8199, 0.9972], ["Se", 0.8102, 0.8202, 0.124], ["Mo", 0.3094, 0.4863, 0.06], ["Se", 0.9755, 0.1545, 0.9969], ["Se", 0.9777, 0.1545, 0.1226], ["Mo", 0.4765, 0.8199, 0.0607], ["Se", 0.1425, 0.4864, 0.9967], ["Se", 0.1444, 0.4875, 0.1241], ["Mo", 0.4766, 0.3208, 0.0597], ["Se", 0.1432, 0.986, 0.9966], ["Se", 0.142, 0.9877, 0.1231], ["Mo", 0.643, 0.6536, 0.0608], ["Se", 0.3103, 0.3212, 0.9958], ["Se", 0.3099, 0.3194, 0.1227], ["Mo", 0.8092, 0.9865, 0.0604], ["Se", 0.4768, 0.6534, 0.9972], ["Se", 0.4752, 0.6523, 0.1241], ["Mo", 0.6432, 0.1533, 0.0606], ["Se", 0.3098, 0.8197, 0.9972], ["Se", 0.3091, 0.8196, 0.1239], ["Mo", 0.8095, 0.4876, 0.0607], ["Se", 0.4767, 0.1531, 0.997], ["Se", 0.4772, 0.155, 0.1235], ["Mo", 0.9763, 0.8198, 0.0603], ["Se", 0.6437, 0.4883, 0.9969], ["Se", 0.642, 0.4864, 0.1241], ["Mo", 0.9763, 0.3215, 0.0607], ["Se", 0.6427, 0.9864, 0.9972], ["Se", 0.6431, 0.9867, 0.1243], ["Y", 0.9245, 0.3186, 0.5087], ["O", 0.4638, 0.7267, 0.5312], ["O", 0.0554, 0.8831, 0.7857], ["Y", 0.9339, 0.9773, 0.7379], ["Y", 0.62, 0.3416, 0.7389], ["O", 0.3027, 0.3522, 0.2336], ["Y", 0.9209, 0.6498, 0.7537], ["Y", 0.2613, 0.3268, 0.526], ["O", 0.646, 0.6839, 0.2505], ["O", 0.9586, 0.314, 0.3705], ["Y", 0.957, 0.026, 0.4984], ["O", 0.7044, 0.5381, 0.7783], ["Y", 0.7383, 0.8669, 0.3959], ["O", 0.3859, 0.2235, 0.3071], ["O", 0.3922, 0.5773, 0.3046], ["O", 0.7284, 0.5542, 0.5979], ["Y", 0.6285, 0.6835, 0.5146], ["O", 0.1988, 0.7914, 0.537], ["O", 0.464, 0.4113, 0.7146], ["O", 0.64, 0.3674, 0.2554], ["O", 0.9415, 0.6781, 0.2597], ["O", 0.0062, 0.5398, 0.4706], ["O", 0.0159, 0.5616, 0.5949], ["O", 0.6175, 0.344, 0.4336], ["Y", 0.0649, 0.903, 0.3936], ["O", 0.7182, 0.8758, 0.7655], ["O", 0.3898, 0.8869, 0.7495], ["O", 0.4418, 0.1683, 0.5388], ["O", 0.7133, 0.8351, 0.5789], ["O", 0.4057, 0.8938, 0.2932], ["O", 0.2996, 0.0196, 0.2332], ["O", 0.7145, 0.2048, 0.7543], ["O", 0.118, 0.2494, 0.3132], ["O", 0.0966, 0.5309, 0.7869], ["Y", 0.2612, 0.6667, 0.7279], ["Y", 0.5295, 0.799, 0.2941], ["Y", 0.5182, 0.1424, 0.282], ["O", 0.5737, 0.6533, 0.6588], ["O", 0.1213, 0.75, 0.7073], ["Y", 0.2342, 0.3014, 0.725], ["O", 0.2485, 0.5768, 0.4199], ["O", 0.1677, 0.444, 0.7032], ["O", 0.9698, 0.0338, 0.4068], ["O", 0.9179, 0.2975, 0.6465], ["Y", 0.5016, 0.4451, 0.6316], ["O", 0.5205, 0.8084, 0.3742], ["O", 0.1632, 0.7776, 0.3695], ["Y", 0.8092, 0.763, 0.6311], ["Y", 0.4204, 0.5636, 0.3902], ["O", 0.0028, 0.1892, 0.7507], ["Y", 0.8582, 0.4572, 0.2769], ["Y", 0.9658, 0.6754, 0.5236], ["O", 0.0104, 0.8303, 0.5959], ["O", 0.1639, 0.0893, 0.7071], ["O", 0.1036, 0.5698, 0.2966], ["O", 0.8608, 0.1198, 0.5449], ["Y", 0.1586, 0.7688, 0.6225], ["Y", 0.6103, 0.9838, 0.7502], ["O", 0.0898, 0.9389, 0.3072], ["Y", 0.265, 0.9895, 0.5008], ["O", 0.5414, 0.4688, 0.3553], ["Y", 0.1003, 0.2538, 0.4014], ["Y", 0.8905, 0.1552, 0.2998], ["Y", 0.4248, 0.2509, 0.391], ["O", 0.7619, 0.5909, 0.489], ["O", 0.2753, 0.0435, 0.4187], ["Y", 0.6202, 0.3757, 0.5174], ["Y", 0.1343, 0.0633, 0.6227], ["O", 0.3036, 0.6116, 0.902], ["Y", 0.061, 0.5504, 0.3865], ["O", 0.2629, 0.3291, 0.8122], ["O", 0.3152, 0.3487, 0.4263], ["O", 0.7534, 0.9344, 0.3115], ["Y", 0.1981, 0.1396, 0.2649], ["Y", 0.193, 0.4406, 0.2713], ["Y", 0.7346, 0.2614, 0.3884], ["O", 0.1599, 0.103, 0.5383], ["Y", 0.2551, 0.9675, 0.7318], ["Y", 0.5023, 0.4432, 0.2747], ["O", 0.8467, 0.4659, 0.7104], ["O", 0.1774, 0.4606, 0.54], ["O", 0.9267, 0.9979, 0.6516], ["O", 0.9705, 0.3306, 0.2387], ["O", 0.5879, 0.3025, 0.6517], ["O", 0.7552, 0.3198, 0.5531], ["O", 0.9658, 0.0343, 0.2394], ["O", 0.4227, 0.1601, 0.7725], ["Y", 0.3886, 0.9098, 0.3872], ["Y", 0.1619, 0.7902, 0.2854], ["O", 0.7407, 0.896, 0.4764], ["Y", 0.2646, 0.6613, 0.4996], ["O", 0.8425, 0.4807, 0.3594], ["O", 0.8442, 0.7626, 0.3641], ["Y", 0.725, 0.5598, 0.4045], ["Y", 0.8739, 0.8188, 0.2827], ["Y", 0.801, 0.078, 0.6222], ["O", 0.255, 0.3137, 0.6198], ["O", 0.0623, 0.2429, 0.4801], ["O", 0.4025, 0.6267, 0.7752], ["Y", 0.4936, 0.114, 0.6096], ["O", 0.5206, 0.1223, 0.3647], ["O", 0.6246, 0.956, 0.672], ["Y", 0.6237, 0.989, 0.5028], ["O", 0.5786, 0.9993, 0.5809], ["O", 0.2927, 0.6789, 0.6404], ["O", 0.8398, 0.7528, 0.7122], ["O", 0.7366, 0.2101, 0.3009], ["O", 0.6076, 0.659, 0.4297], ["Y", 0.6061, 0.6483, 0.7449], ["Y", 0.9428, 0.337, 0.7355], ["O", 0.4831, 0.4586, 0.5408], ["O", 0.0309, 0.8624, 0.4763], ["Y", 0.5141, 0.7886, 0.6157], ["Y", 0.8156, 0.4273, 0.6271], ["O", 0.7556, 0.1727, 0.4562], ["Y", 0.2506, 0.5117, 0.8291], ["Y", 0.1372, 0.4527, 0.6222], ["O", 0.4124, 0.9096, 0.4678], ["O", 0.2908, 0.9934, 0.6418], ["H", 0.3108, 0.0002, 0.1984], ["H", 0.9419, 0.041, 0.2048], ["H", 0.9443, 0.2994, 0.2042], ["H", 0.6524, 0.6845, 0.2138], ["H", 0.3663, 0.7064, 0.9051], ["H", 0.4558, 0.1211, 0.7972], ["H", 0.3324, 0.3089, 0.8212], ["H", 0.0717, 0.9095, 0.821]]}, "definitions": "The barrier for holes is the channel's valence edge less the insulator's, and that for electrons is the insulator's conduction edge less the channel's. By our own rule, the glass's valence edge passes over one filled level for every 20 anions, which in oxides usually puts it 0.2 to 0.7 eV under the highest, and with nitrogen can put it further. Its conduction edge passes over up to as many empty levels that are spread over fewer than ten atoms.", "run_times": ["r²SCAN and HSE06 on the channel in our DFT code, 2 runs (3 to 12 atoms): 10 to 58 s each on 16 vCPUs (AMD EPYC).", "melt, quench and vibrations of the glass with PET-MAD, 6 runs (100 atoms): 794 to 1,457 s each on 4 vCPUs (AMD EPYC, Intel Xeon).", "r²SCAN relaxation of the glass in our DFT code, 6 runs (100 atoms): 71 to 793 s each on 16 vCPUs (AMD EPYC, Intel Xeon).", "levels of the glass in our DFT code, once with HSE06 and twice with dielectric-dependent PBE0, 6 runs (100 atoms): 268 to 374 s each on 16 vCPUs (AMD EPYC, Intel Xeon).", "melt and quench of the film with PET-MAD, 16 runs (127 atoms): 957 to 2,877 s each on 4 vCPUs (AMD EPYC, Intel Xeon).", "relaxation of the sheet on the film with PET-MAD and D3, 16 runs (163 atoms): 253 to 617 s each on 4 vCPUs (AMD EPYC, Intel Xeon).", "r²SCAN+rVV10 relaxation of the stack in our DFT code, 16 runs (163 atoms): 69 to 204 s each on 16 vCPUs (AMD EPYC, Intel Xeon)."]}